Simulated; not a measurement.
{"formula": "KZn(HPO4)(H2PO4)·H2O", "space_group": "P-1", "property": "spin–orbit splittings at the band edges", "method": {"name": "r²SCAN with spin–orbit coupling", "program": "dft", "known_error": "In our tests on 11 semiconductors with no atom heavier than tellurium, r²SCAN's split-off energies were typically 5% under the measured ones (in Carrier and Wei, arXiv:cond-mat/0403409), while its gaps are usually too narrow, and its spin splittings have had only one test against measurement (Sakano et al., arXiv:1205.3005)."}, "notes": ["The bands, and so the gap, were made self-consistent with spin–orbit coupling, with no atom moved.", "The crystal has an inversion, which with time reversal keeps every level twofold, so no band's spins are split.", "The remaining notes are on the crystal's structure and ground state.", "The gap in r²SCAN is typically 20 to 30% too narrow, by our tests."], "caution": "The crystal's structure or ground state is in some doubt; see the notes after the results.", "values": {"r²SCAN_gap_without_the_coupling_eV": 5.25, "r²SCAN_gap_with_the_coupling_eV": 5.25, "valence_top_at": "Γ", "conduction_bottom_at": "Γ", "valence_spin_splitting_meV": 0, "valence_spin_splitting_coefficient_α_eV_Å": 0, "conduction_spin_splitting_meV": 0, "conduction_spin_splitting_coefficient_α_eV_Å": 0}, "structure": {"cell": {"a": 7.576, "b": 7.809, "c": 7.928, "alpha": 64.64, "beta": 84.81, "gamma": 72.64}, "sites": [["K", "2i", 0.1374, 0.2776, 0.2202], ["Zn", "2i", 0.2595, 0.7321, 0.03], ["H", "2i", 0.1429, 0.7861, 0.4314], ["H", "2i", 0.2034, 0.4209, 0.5703], ["H", "2i", 0.4436, 0.8323, 0.2748], ["H", "2i", 0.4729, 0.7977, 0.542], ["H", "2i", 0.4576, 0.0203, 0.7318], ["P", "2i", 0.0804, 0.1792, 0.7405], ["P", "2i", 0.3799, 0.5488, 0.7452], ["O", "2i", 0.0298, 0.6993, 0.1578], ["O", "2i", 0.0479, 0.9007, 0.3351], ["O", "2i", 0.1615, 0.3122, 0.5608], ["O", "2i", 0.2359, 0.0036, 0.86], ["O", "2i", 0.2594, 0.5655, 0.9068], ["O", "2i", 0.2623, 0.585, 0.5807], ["O", "2i", 0.436, 0.932, 0.3218], ["O", "2i", 0.4747, 0.6546, 0.1865], ["O", "2i", 0.4843, 0.7133, 0.6812]], "relaxed_in": "r²SCAN", "starting_structure": "a measured one from the Crystallography Open Database"}, "ground_state": {"method": "r²SCAN", "program": "dft", "energy_above_hull_meV_per_atom": 0, "magnetic_order": "none"}, "notes_on_the_results": {"notes": ["Without the coupling, neither edge is a threefold level that lies clear of the other bands, so no split-off energy is given.", "The remaining notes are on the crystal's structure and ground state.", "Learned potentials relaxed some other structures of this formula and put them higher, and DFT didn't calculate them, so one may still be lower."]}, "run_times": {"this_property": ["r²SCAN+SOC single point with band energies (36 atoms, 3×3×3 k-mesh, with a search for the band edges over many further k-points): 28 s on 16 vCPUs (AMD EPYC)."]}}